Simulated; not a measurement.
{"formula": "Ba3Ho2P4S16", "space_group": "Pbcn", "property": "relaxed structure and ground state", "method": {"name": "AM05", "program": "VASP 6.6.1", "in_general": "The crystal is relaxed with density functional theory in VASP, a plane-wave PAW code, using AM05, a GGA functional, with spin. DFT starts from a learned potential's guess (PET-MAD or PET-OMat) where that lies near the starting structure, and from the starting structure too where the guess goes far. A few collinear magnetic orders are tried wherever a moment survives, and the relaxation keeps the starting symmetry unless such an order lowers it. All this is at 0 K, for perfectly ordered crystals, without zero-point energy, spin–orbit coupling, a Hubbard U or long-range dispersion forces. VASP gives the energies, forces and stresses, and our own optimiser moves the atoms and the cell, with the stress corrected for the finite cutoff.", "caveats": ["Holding 4f in the core can leave false steps in formation energy against La and Lu, which keep it in the valence. We haven't measured them in AM05. A frozen 4f shell overstates the lanthanides' contraction. In our r²SCAN tests against measured cells, insulators' volumes were typically 2% too large with Pr or Nd and 1 to 2% too small with Dy to Tm, against 0.5% too large with Y, La or Lu.", "Our PAW files hold the 4f electrons of Ho in the core, as those of a trivalent ion, so its 4f moments and levels are left out unless a method treats that shell by name."]}, "notes": ["Ho is calculated as trivalent, with its 4f electrons held in the core, so their moment and levels are left out.", "Holding 4f in the core can leave false steps in formation energy against La and Lu, which keep it in the valence. We haven't measured them in AM05. A frozen 4f shell overstates the lanthanides' contraction. In our r²SCAN tests against measured cells, insulators' volumes were typically 2% too large with Pr or Nd and 1 to 2% too small with Dy to Tm, against 0.5% too large with Y, La or Lu."], "structure": {"cell": {"a": 19.122, "b": 10.291, "c": 12.588}, "sites": [["Ba", "4c", 0, 0.1146, 0.25], ["Ba", "8d", 0.2267, 0.209, 0.605], ["Ho", "8d", 0.0729, 0.3739, 0.887], ["P", "8d", 0.1022, 0.4955, 0.1398], ["P", "8d", 0.1312, 0.0657, 0.9505], ["S", "8d", 0.0156, 0.3876, 0.0981], ["S", "8d", 0.0314, 0.123, 0.9141], ["S", "8d", 0.0677, 0.3195, 0.6701], ["S", "8d", 0.1478, 0.0715, 0.1123], ["S", "8d", 0.1501, 0.113, 0.3917], ["S", "8d", 0.1515, 0.4343, 0.271], ["S", "8d", 0.1674, 0.4943, 0.5128], ["S", "8d", 0.1914, 0.2131, 0.8848]], "relaxed_in": "AM05", "starting_structure": "a measured one from the Crystallography Open Database", "before_relaxation": {"space_group": "Pbcn", "cell": {"a": 19.088, "b": 10.248, "c": 12.565}, "sites": [["Ba", "4c", 0, 0.1194, 0.25], ["Ba", "8d", 0.2275, 0.2105, 0.6114], ["Ho", "8d", 0.0733, 0.372, 0.8869], ["P", "8d", 0.1023, 0.4949, 0.1396], ["P", "8d", 0.131, 0.0621, 0.9515], ["S", "8d", 0.0157, 0.3869, 0.0988], ["S", "8d", 0.0315, 0.1194, 0.9145], ["S", "8d", 0.0691, 0.3194, 0.6691], ["S", "8d", 0.1469, 0.0697, 0.113], ["S", "8d", 0.1502, 0.1173, 0.3942], ["S", "8d", 0.1522, 0.4328, 0.2698], ["S", "8d", 0.1677, 0.494, 0.5137], ["S", "8d", 0.1921, 0.2078, 0.8853]]}}, "values": {"volume_Å3_per_atom": 24.77, "density_g_per_cm3": 3.7, "band_gap_eV": 2.37, "least_direct_gap_eV": 2.38, "magnetic_order_without_4f_moments": "none"}, "measured": ["The calculation began from the structure of COD 4000673 (Klawitter et al., Chemistry of Materials, 2005, doi:10.1021/cm051860n)."], "notes_on_the_results": {"notes": ["Relaxed Ba₃Ho₂P₄S₁₆: space group Pbcn, 100 atoms in the primitive cell, 24.77 Å³ per atom, 3.70 g/cm³", "Neighbours: Ba1 has 8 S at 3.26 to 3.41 Å [distorted BaS₈ cube]. Ba2 has 9 S at 3.21 to 3.59 Å. Ho has 8 S at 2.72 to 2.99 Å. P1 and P2 have 4 S at 2.00 to 2.08 Å. S1 and S3 have 1 P at 2.05 to 2.06 Å, 2 Ho at 2.79 to 2.99 Å and 1 Ba at 3.35 to 3.41 Å. S2 and S6 have 1 P at 2.00 to 2.05 Å, 1 Ho at 2.72 to 2.88 Å and 1 Ba at 3.26 to 3.46 Å. S4 has 1 P at 2.06 Å and 3 Ba (1 at 3.26, 1 at 3.30 and 1 at 3.35 Å). S5 has 1 P at 2.02 Å and 2 Ba at 3.21 and 3.38 Å. S7 and S8 have 1 P at 2.03 to 2.08 Å, 1 Ho at 2.76 to 2.81 Å and 2 Ba at 3.21 to 3.59 Å. The shortest Ba–P distance is 3.89 Å.", "Elemental S couldn't be calculated in AM05, so there is no formation energy.", "Magnetism: no moments survive from a start with parallel spins. Ho's 4f moment is left out, since its 4f electrons are held in the core.", "Band gap (AM05): 2.37 eV, indirect, from Γ to a point near k = (0.06, 0.18, 0.2). At their nearest, the two edges' k-points lie 0.15 Å⁻¹ apart. The least direct gap is 2.38 eV, at a point near k = (0, 0, 0.17). Here k is in the reciprocal axes of the conventional cell."]}, "run_times": {"this_calculation": ["The learned potential PET-OMat, first guess at the structure, which DFT may not use (100 atoms): 23 s on 4 vCPUs (AMD EPYC).", "VASP, AM05 single point, 2 runs (100 atoms): 21 min (4 k-points, spin-polarised, light settings) and 33 min (12 k-points) on 32 vCPUs (Intel Xeon).", "The learned potential PET-OMat, finite-difference Hessian to precondition DFT's relaxation (100 atoms): 23 s on 4 vCPUs (AMD EPYC).", "VASP, AM05 relaxation (100 atoms, 4 k-points, 3 steps): 42 min on 32 vCPUs (Intel Xeon).", "VASP, AM05 single point with band energies (100 atoms, 4 k-points, bands at 73 k-points): 2.6 h on 32 vCPUs (Intel Xeon).", "Together these used 136 vCPU-hours."]}}